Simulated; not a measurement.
{"formula": "Li7Nb8O24", "space_group": "P1", "property": "electric field gradients and quadrupole couplings", "method": {"name": "r²SCAN", "program": "dft", "known_error": "In our tests on 74 crystals, none a known magnet or with a U, 83 quadrupole couplings lay typically 10% from the measured ones, but small ones can be far off, and in four salts with nearly degenerate d orbitals Fe's Mössbauer splittings were mostly 1.6 to 3 times too large."}, "notes": ["The gradients are for atoms at rest. Vzz is the tensor's principal value of largest size. A coupling is the size of eQVzz/h, for the isotope's tabulated quadrupole moment Q (Stone, IAEA, INDC(NDS)-0833, 2021). A site's number counts its element's sites in the structure's order.", "The gradients are those of the magnetic state, whose order, uneven filling of the orbitals or slight distortion can give a site a gradient or an asymmetry that the structure's symmetry forbids. Where it makes a site's atoms differ, the largest is given. An NQR line leaves out the hyperfine field of that order, which would split it.", "The remaining notes are on the crystal's structure and ground state.", "Where the moments lie on non-metals, the gap in r²SCAN can be far narrower than a hybrid functional's.", "r²SCAN can choose the wrong magnetic order, or give one to a crystal that really has none."], "caution": "Some of these results are doubtful; see the notes after them.", "values": {"sites": {"Li1": {"Vzz_1e21_V_per_m2": 0.076, "asymmetry": 0.09, "isotope": "7Li", "quadrupole_coupling_size_MHz": 0.073, "highest_NQR_line_MHz": 0.037}, "Li2": {"Vzz_1e21_V_per_m2": 0.089, "asymmetry": 0.33, "isotope": "7Li", "quadrupole_coupling_size_MHz": 0.086, "highest_NQR_line_MHz": 0.044}, "Li3": {"Vzz_1e21_V_per_m2": 0.066, "asymmetry": 0.76, "isotope": "7Li", "quadrupole_coupling_size_MHz": 0.064, "highest_NQR_line_MHz": 0.035}, "Li4": {"Vzz_1e21_V_per_m2": 0.056, "asymmetry": 0.26, "isotope": "7Li", "quadrupole_coupling_size_MHz": 0.054, "highest_NQR_line_MHz": 0.027}, "Li5": {"Vzz_1e21_V_per_m2": 0.114, "asymmetry": 0.25, "isotope": "7Li", "quadrupole_coupling_size_MHz": 0.11, "highest_NQR_line_MHz": 0.056}, "Li6": {"Vzz_1e21_V_per_m2": 0.058, "asymmetry": 0.18, "isotope": "7Li", "quadrupole_coupling_size_MHz": 0.056, "highest_NQR_line_MHz": 0.028}, "Li7": {"Vzz_1e21_V_per_m2": 0.082, "asymmetry": 0.46, "isotope": "7Li", "quadrupole_coupling_size_MHz": 0.079, "highest_NQR_line_MHz": 0.041}, "Li8": {"Vzz_1e21_V_per_m2": 0.072, "asymmetry": 0.2, "isotope": "7Li", "quadrupole_coupling_size_MHz": 0.07, "highest_NQR_line_MHz": 0.035}, "Li9": {"Vzz_1e21_V_per_m2": 0.096, "asymmetry": 0.42, "isotope": "7Li", "quadrupole_coupling_size_MHz": 0.093, "highest_NQR_line_MHz": 0.048}, "Li10": {"Vzz_1e21_V_per_m2": 0.117, "asymmetry": 0.44, "isotope": "7Li", "quadrupole_coupling_size_MHz": 0.113, "highest_NQR_line_MHz": 0.058}, "Li11": {"Vzz_1e21_V_per_m2": -0.054, "asymmetry": 0.98, "isotope": "7Li", "quadrupole_coupling_size_MHz": 0.052, "highest_NQR_line_MHz": 0.03}, "Li12": {"Vzz_1e21_V_per_m2": 0.097, "asymmetry": 0.14, "isotope": "7Li", "quadrupole_coupling_size_MHz": 0.093, "highest_NQR_line_MHz": 0.047}, "Li13": {"Vzz_1e21_V_per_m2": 0.066, "asymmetry": 0.44, "isotope": "7Li", "quadrupole_coupling_size_MHz": 0.064, "highest_NQR_line_MHz": 0.033}, "Li14": {"Vzz_1e21_V_per_m2": 0.048, "asymmetry": 0.82, "isotope": "7Li", "quadrupole_coupling_size_MHz": 0.046, "highest_NQR_line_MHz": 0.025}, "Nb1": {"Vzz_1e21_V_per_m2": 4.98, "asymmetry": 0.46, "Vzz_axis": "at 26° to its shortest bond (to O)", "isotope": "93Nb", "quadrupole_coupling_size_MHz": 38.5, "highest_NQR_line_MHz": 6.3}, "Nb2": {"Vzz_1e21_V_per_m2": 3.3, "asymmetry": 0.73, "Vzz_axis": "at 48° to its shortest bond (to O)", "isotope": "93Nb", "quadrupole_coupling_size_MHz": 25.6, "highest_NQR_line_MHz": 4.07}, "Nb3": {"Vzz_1e21_V_per_m2": 3.82, "asymmetry": 0.24, "Vzz_axis": "at 65° to its shortest bond (to O)", "isotope": "93Nb", "quadrupole_coupling_size_MHz": 29.5, "highest_NQR_line_MHz": 4.9}, "Nb4": {"Vzz_1e21_V_per_m2": -3.74, "asymmetry": 0.61, "Vzz_axis": "at 19° to its shortest bond (to O)", "isotope": "93Nb", "quadrupole_coupling_size_MHz": 29.0, "highest_NQR_line_MHz": 4.68}, "Nb5": {"Vzz_1e21_V_per_m2": 3.23, "asymmetry": 0.49, "Vzz_axis": "at 63° to its shortest bond (to O)", "isotope": "93Nb", "quadrupole_coupling_size_MHz": 25.0, "highest_NQR_line_MHz": 4.08}, "Nb6": {"Vzz_1e21_V_per_m2": 3.2, "asymmetry": 0.72, "Vzz_axis": "at 62° to its shortest bond (to O)", "isotope": "93Nb", "quadrupole_coupling_size_MHz": 24.7, "highest_NQR_line_MHz": 3.94}, "Nb7": {"Vzz_1e21_V_per_m2": -3.96, "asymmetry": 0.71, "Vzz_axis": "at 31° to its shortest bond (to O)", "isotope": "93Nb", "quadrupole_coupling_size_MHz": 30.6, "highest_NQR_line_MHz": 4.89}, "Nb8": {"Vzz_1e21_V_per_m2": 4.29, "asymmetry": 0.39, "Vzz_axis": "at 78° to its shortest bond (to O)", "isotope": "93Nb", "quadrupole_coupling_size_MHz": 33.2, "highest_NQR_line_MHz": 5.47}, "Nb9": {"Vzz_1e21_V_per_m2": -3.97, "asymmetry": 0.59, "Vzz_axis": "at 18° to its shortest bond (to O)", "isotope": "93Nb", "quadrupole_coupling_size_MHz": 30.7, "highest_NQR_line_MHz": 4.98}, "Nb10": {"Vzz_1e21_V_per_m2": 3.82, "asymmetry": 0.54, "Vzz_axis": "at 56° to its shortest bond (to O)", "isotope": "93Nb", "quadrupole_coupling_size_MHz": 29.6, "highest_NQR_line_MHz": 4.81}, "Nb11": {"Vzz_1e21_V_per_m2": 3.82, "asymmetry": 0.42, "Vzz_axis": "at 52° to its shortest bond (to O)", "isotope": "93Nb", "quadrupole_coupling_size_MHz": 29.6, "highest_NQR_line_MHz": 4.86}, "Nb12": {"Vzz_1e21_V_per_m2": 8.05, "asymmetry": 0.32, "Vzz_axis": "at 69° to its shortest bond (to O)", "isotope": "93Nb", "quadrupole_coupling_size_MHz": 62.3, "highest_NQR_line_MHz": 10.3}, "Nb13": {"Vzz_1e21_V_per_m2": -4.43, "asymmetry": 0.68, "Vzz_axis": "at 34° to its shortest bond (to O)", "isotope": "93Nb", "quadrupole_coupling_size_MHz": 34.3, "highest_NQR_line_MHz": 5.49}, "Nb14": {"Vzz_1e21_V_per_m2": -2.39, "asymmetry": 0.57, "Vzz_axis": "at 40° to its shortest bond (to O)", "isotope": "93Nb", "quadrupole_coupling_size_MHz": 18.5, "highest_NQR_line_MHz": 3.0}, "Nb15": {"Vzz_1e21_V_per_m2": 7.78, "asymmetry": 0.26, "Vzz_axis": "at 66° to its shortest bond (to O)", "isotope": "93Nb", "quadrupole_coupling_size_MHz": 60.2, "highest_NQR_line_MHz": 9.97}, "Nb16": {"Vzz_1e21_V_per_m2": 4.98, "asymmetry": 0.47, "Vzz_axis": "at 77° to its shortest bond (to O)", "isotope": "93Nb", "quadrupole_coupling_size_MHz": 38.5, "highest_NQR_line_MHz": 6.3}, "O1": {"Vzz_1e21_V_per_m2": 1.64, "asymmetry": 0.35, "isotope": "17O", "quadrupole_coupling_size_MHz": 1.02, "highest_NQR_line_MHz": 0.299}, "O2": {"Vzz_1e21_V_per_m2": 1.88, "asymmetry": 0.35, "isotope": "17O", "quadrupole_coupling_size_MHz": 1.16, "highest_NQR_line_MHz": 0.341}, "O3": {"Vzz_1e21_V_per_m2": 2.1, "asymmetry": 0.85, "isotope": "17O", "quadrupole_coupling_size_MHz": 1.3, "highest_NQR_line_MHz": 0.353}, "O4": {"Vzz_1e21_V_per_m2": 1.87, "asymmetry": 0.28, "isotope": "17O", "quadrupole_coupling_size_MHz": 1.16, "highest_NQR_line_MHz": 0.342}, "O5": {"Vzz_1e21_V_per_m2": 3.68, "asymmetry": 0.53, "isotope": "17O", "quadrupole_coupling_size_MHz": 2.28, "highest_NQR_line_MHz": 0.651}, "O6": {"Vzz_1e21_V_per_m2": -1.62, "asymmetry": 0.16, "isotope": "17O", "quadrupole_coupling_size_MHz": 1.01, "highest_NQR_line_MHz": 0.3}, "O7": {"Vzz_1e21_V_per_m2": 2.05, "asymmetry": 0.9, "isotope": "17O", "quadrupole_coupling_size_MHz": 1.27, "highest_NQR_line_MHz": 0.34}, "O8": {"Vzz_1e21_V_per_m2": 3.33, "asymmetry": 0.66, "isotope": "17O", "quadrupole_coupling_size_MHz": 2.06, "highest_NQR_line_MHz": 0.577}, "O9": {"Vzz_1e21_V_per_m2": 2.17, "asymmetry": 0.69, "isotope": "17O", "quadrupole_coupling_size_MHz": 1.34, "highest_NQR_line_MHz": 0.373}, "O10": {"Vzz_1e21_V_per_m2": 1.89, "asymmetry": 0.25, "isotope": "17O", "quadrupole_coupling_size_MHz": 1.17, "highest_NQR_line_MHz": 0.346}, "O11": {"Vzz_1e21_V_per_m2": 2.09, "asymmetry": 0.8, "isotope": "17O", "quadrupole_coupling_size_MHz": 1.29, "highest_NQR_line_MHz": 0.353}, "O12": {"Vzz_1e21_V_per_m2": -2.43, "asymmetry": 0.96, "isotope": "17O", "quadrupole_coupling_size_MHz": 1.5, "highest_NQR_line_MHz": 0.4}, "O13": {"Vzz_1e21_V_per_m2": 1.72, "asymmetry": 0.88, "isotope": "17O", "quadrupole_coupling_size_MHz": 1.06, "highest_NQR_line_MHz": 0.287}, "O14": {"Vzz_1e21_V_per_m2": 1.87, "asymmetry": 0.49, "isotope": "17O", "quadrupole_coupling_size_MHz": 1.16, "highest_NQR_line_MHz": 0.332}, "O15": {"Vzz_1e21_V_per_m2": 2.11, "asymmetry": 0.84, "isotope": "17O", "quadrupole_coupling_size_MHz": 1.3, "highest_NQR_line_MHz": 0.354}, "O16": {"Vzz_1e21_V_per_m2": -2.19, "asymmetry": 0.73, "isotope": "17O", "quadrupole_coupling_size_MHz": 1.35, "highest_NQR_line_MHz": 0.375}, "O17": {"Vzz_1e21_V_per_m2": 1.81, "asymmetry": 0.62, "isotope": "17O", "quadrupole_coupling_size_MHz": 1.12, "highest_NQR_line_MHz": 0.315}, "O18": {"Vzz_1e21_V_per_m2": -2.2, "asymmetry": 0.47, "isotope": "17O", "quadrupole_coupling_size_MHz": 1.36, "highest_NQR_line_MHz": 0.392}, "O19": {"Vzz_1e21_V_per_m2": 1.79, "asymmetry": 0.96, "isotope": "17O", "quadrupole_coupling_size_MHz": 1.11, "highest_NQR_line_MHz": 0.294}, "O20": {"Vzz_1e21_V_per_m2": 2.22, "asymmetry": 0.78, "isotope": "17O", "quadrupole_coupling_size_MHz": 1.37, "highest_NQR_line_MHz": 0.377}, "O21": {"Vzz_1e21_V_per_m2": 1.75, "asymmetry": 0.66, "isotope": "17O", "quadrupole_coupling_size_MHz": 1.08, "highest_NQR_line_MHz": 0.303}, "O22": {"Vzz_1e21_V_per_m2": 2.2, "asymmetry": 0.61, "isotope": "17O", "quadrupole_coupling_size_MHz": 1.36, "highest_NQR_line_MHz": 0.384}, "O23": {"Vzz_1e21_V_per_m2": 2.02, "asymmetry": 0.61, "isotope": "17O", "quadrupole_coupling_size_MHz": 1.25, "highest_NQR_line_MHz": 0.352}, "O24": {"Vzz_1e21_V_per_m2": 1.82, "asymmetry": 0.99, "isotope": "17O", "quadrupole_coupling_size_MHz": 1.13, "highest_NQR_line_MHz": 0.299}, "O25": {"Vzz_1e21_V_per_m2": 1.89, "asymmetry": 0.55, "isotope": "17O", "quadrupole_coupling_size_MHz": 1.17, "highest_NQR_line_MHz": 0.334}, "O26": {"Vzz_1e21_V_per_m2": 2.57, "asymmetry": 0.92, "isotope": "17O", "quadrupole_coupling_size_MHz": 1.59, "highest_NQR_line_MHz": 0.426}, "O27": {"Vzz_1e21_V_per_m2": 2.23, "asymmetry": 0.63, "isotope": "17O", "quadrupole_coupling_size_MHz": 1.38, "highest_NQR_line_MHz": 0.388}, "O28": {"Vzz_1e21_V_per_m2": 1.98, "asymmetry": 0.52, "isotope": "17O", "quadrupole_coupling_size_MHz": 1.23, "highest_NQR_line_MHz": 0.351}, "O29": {"Vzz_1e21_V_per_m2": 1.87, "asymmetry": 0.91, "isotope": "17O", "quadrupole_coupling_size_MHz": 1.16, "highest_NQR_line_MHz": 0.311}, "O30": {"Vzz_1e21_V_per_m2": -3.26, "asymmetry": 0.77, "isotope": "17O", "quadrupole_coupling_size_MHz": 2.02, "highest_NQR_line_MHz": 0.555}, "O31": {"Vzz_1e21_V_per_m2": 2.44, "asymmetry": 0.76, "isotope": "17O", "quadrupole_coupling_size_MHz": 1.51, "highest_NQR_line_MHz": 0.416}, "O32": {"Vzz_1e21_V_per_m2": 2.32, "asymmetry": 0.36, "isotope": "17O", "quadrupole_coupling_size_MHz": 1.44, "highest_NQR_line_MHz": 0.421}, "O33": {"Vzz_1e21_V_per_m2": 21.3, "asymmetry": 0.31, "isotope": "17O", "quadrupole_coupling_size_MHz": 13.2, "highest_NQR_line_MHz": 3.88}, "O34": {"Vzz_1e21_V_per_m2": -1.83, "asymmetry": 0.55, "isotope": "17O", "quadrupole_coupling_size_MHz": 1.13, "highest_NQR_line_MHz": 0.323}, "O35": {"Vzz_1e21_V_per_m2": 2.04, "asymmetry": 0.92, "isotope": "17O", "quadrupole_coupling_size_MHz": 1.26, "highest_NQR_line_MHz": 0.339}, "O36": {"Vzz_1e21_V_per_m2": 2.03, "asymmetry": 0.62, "isotope": "17O", "quadrupole_coupling_size_MHz": 1.25, "highest_NQR_line_MHz": 0.353}, "O37": {"Vzz_1e21_V_per_m2": 1.94, "asymmetry": 0.49, "isotope": "17O", "quadrupole_coupling_size_MHz": 1.2, "highest_NQR_line_MHz": 0.346}, "O38": {"Vzz_1e21_V_per_m2": 2.03, "asymmetry": 0.46, "isotope": "17O", "quadrupole_coupling_size_MHz": 1.25, "highest_NQR_line_MHz": 0.363}, "O39": {"Vzz_1e21_V_per_m2": -2.94, "asymmetry": 0.7, "isotope": "17O", "quadrupole_coupling_size_MHz": 1.82, "highest_NQR_line_MHz": 0.506}, "O40": {"Vzz_1e21_V_per_m2": 1.76, "asymmetry": 0.44, "isotope": "17O", "quadrupole_coupling_size_MHz": 1.09, "highest_NQR_line_MHz": 0.316}, "O41": {"Vzz_1e21_V_per_m2": 1.47, "asymmetry": 0.29, "isotope": "17O", "quadrupole_coupling_size_MHz": 0.912, "highest_NQR_line_MHz": 0.269}, "O42": {"Vzz_1e21_V_per_m2": 2.13, "asymmetry": 0.6, "isotope": "17O", "quadrupole_coupling_size_MHz": 1.32, "highest_NQR_line_MHz": 0.374}, "O43": {"Vzz_1e21_V_per_m2": -2.01, "asymmetry": 0.6, "isotope": "17O", "quadrupole_coupling_size_MHz": 1.24, "highest_NQR_line_MHz": 0.352}, "O44": {"Vzz_1e21_V_per_m2": 1.81, "asymmetry": 0.43, "isotope": "17O", "quadrupole_coupling_size_MHz": 1.12, "highest_NQR_line_MHz": 0.324}, "O45": {"Vzz_1e21_V_per_m2": 2.22, "asymmetry": 0.39, "isotope": "17O", "quadrupole_coupling_size_MHz": 1.37, "highest_NQR_line_MHz": 0.401}, "O46": {"Vzz_1e21_V_per_m2": 21.8, "asymmetry": 0.3, "isotope": "17O", "quadrupole_coupling_size_MHz": 13.5, "highest_NQR_line_MHz": 3.97}, "O47": {"Vzz_1e21_V_per_m2": -2.08, "asymmetry": 0.69, "isotope": "17O", "quadrupole_coupling_size_MHz": 1.29, "highest_NQR_line_MHz": 0.358}, "O48": {"Vzz_1e21_V_per_m2": 2.04, "asymmetry": 0.82, "isotope": "17O", "quadrupole_coupling_size_MHz": 1.26, "highest_NQR_line_MHz": 0.343}}}, "structure": {"cell": {"a": 7.524, "b": 9.14, "c": 13.611, "alpha": 90.1, "beta": 75.2, "gamma": 70.89}, "sites": [["Li", "1a", 0, 0, 0], ["Li", "1a", -0.0001, 0.5015, 0.4993], ["Li", "1a", 0.1276, 0.1263, 0.6286], ["Li", "1a", 0.1251, 0.6292, 0.1229], ["Li", "1a", 0.2466, 0.2593, 0.2531], ["Li", "1a", 0.2623, 0.7518, 0.7479], ["Li", "1a", 0.3673, 0.8811, 0.377], ["Li", "1a", 0.3796, 0.3793, 0.8738], ["Li", "1a", 0.4938, 0.0098, -0.0038], ["Li", "1a", 0.4925, 0.5184, 0.502], ["Li", "1a", 0.6269, 0.6227, 0.124], ["Li", "1a", 0.6116, 0.1341, 0.6318], ["Li", "1a", 0.8818, 0.3743, 0.876], ["Li", "1a", 0.8867, 0.878, 0.3785], ["Nb", "1a", 0.0046, 0.8464, 0.5741], ["Nb", "1a", 0.0076, 0.3505, 0.0737], ["Nb", "1a", 0.1353, 0.9804, 0.1966], ["Nb", "1a", 0.1344, 0.4837, 0.6989], ["Nb", "1a", 0.259, 0.1044, 0.821], ["Nb", "1a", 0.2602, 0.6051, 0.3203], ["Nb", "1a", 0.3752, 0.7324, 0.9485], ["Nb", "1a", 0.3729, 0.2353, 0.4558], ["Nb", "1a", 0.5065, 0.3577, 0.0699], ["Nb", "1a", 0.5077, 0.8552, 0.5717], ["Nb", "1a", 0.6429, 0.483, 0.696], ["Nb", "1a", 0.6274, 1.0112, 0.2071], ["Nb", "1a", 0.7582, 0.11, 0.8199], ["Nb", "1a", 0.7558, 0.6201, 0.3174], ["Nb", "1a", 0.8678, 0.2491, 0.4304], ["Nb", "1a", 0.8848, 0.7272, 0.9382], ["O", "1a", 0.0105, 0.6486, 0.6039], ["O", "1a", 0.0363, 0.6748, 0.803], ["O", "1a", 0.0537, 0.205, 0.964], ["O", "1a", 0.0765, 0.2206, 0.1721], ["O", "1a", 0.0816, 0.7471, 0.9988], ["O", "1a", 0.1122, 0.2757, 0.4042], ["O", "1a", 0.1294, 0.7828, 0.2337], ["O", "1a", 0.1414, 0.8034, 0.4328], ["O", "1a", 0.1777, 0.3294, 0.5881], ["O", "1a", 0.1963, 0.3448, 0.7964], ["O", "1a", 0.21, 0.8648, 0.6231], ["O", "1a", 0.2409, 0.3986, 0.0294], ["O", "1a", 0.2554, 0.908, 0.8588], ["O", "1a", 0.2667, 0.9303, 0.0576], ["O", "1a", 0.3027, 0.4547, 0.2145], ["O", "1a", 0.3154, 0.4721, 0.4226], ["O", "1a", 0.341, 0.9889, 0.2471], ["O", "1a", 0.3703, 0.5186, 0.6524], ["O", "1a", 0.3719, 0.0359, 0.4841], ["O", "1a", 0.3926, 0.0515, 0.6811], ["O", "1a", 0.4313, 0.5867, 0.839], ["O", "1a", 0.4313, 0.5964, 0.0491], ["O", "1a", 0.4641, 0.1166, 0.8719], ["O", "1a", 0.4914, 0.6517, 0.278], ["O", "1a", 0.5069, 0.1804, 0.3102], ["O", "1a", 0.5089, 0.1541, 0.1071], ["O", "1a", 0.5478, 0.7137, 0.4604], ["O", "1a", 0.5578, 0.7164, 0.6678], ["O", "1a", 0.5904, 0.2369, 0.4998], ["O", "1a", 0.6092, 0.7824, 0.9245], ["O", "1a", 0.622, 0.29, 0.7359], ["O", "1a", 0.6432, 0.3025, 0.931], ["O", "1a", 0.6873, 0.8239, 0.0937], ["O", "1a", 0.694, 0.8507, 0.2954], ["O", "1a", 0.7117, 0.3768, 0.1145], ["O", "1a", 0.7428, 0.8983, 0.5288], ["O", "1a", 0.7448, 0.4207, 0.3631], ["O", "1a", 0.7743, 0.4232, 0.5575], ["O", "1a", 0.8056, 0.9805, 0.7012], ["O", "1a", 0.8178, 0.9716, 0.9174], ["O", "1a", 0.8447, 0.4831, 0.7504], ["O", "1a", 0.8727, 0.0206, 0.1511], ["O", "1a", 0.8875, 0.5331, 0.9783], ["O", "1a", 0.8936, 0.5542, 0.1806], ["O", "1a", 0.9303, 0.0772, 0.3394], ["O", "1a", 0.9586, 0.098, 0.5412], ["O", "1a", 0.961, 0.6185, 0.3721], ["O", "1a", 0.9943, 0.1523, 0.7807]], "relaxed_in": "r²SCAN", "starting_structure": "a calculated one from the Materials Project"}, "ground_state": {"method": "r²SCAN", "program": "dft", "energy_above_hull_meV_per_atom": 41, "magnetic_order": "ferromagnetic", "kind_of_order_is_decided_in_this_method": false}, "notes_on_the_results": {"notes": ["By Löwdin's projections, Nb1's d orbitals hold 3.04 electrons, and dxy + dx²−y² − (dxz + dyz)/2 − dz² is −0.01, with z along the axis of Vzz; Nb12's d orbitals hold 3.02 electrons, and dxy + dx²−y² − (dxz + dyz)/2 − dz² is +0.09, with z along the axis of Vzz; Nb15's d orbitals hold 3.03 electrons, and dxy + dx²−y² − (dxz + dyz)/2 − dz² is +0.10, with z along the axis of Vzz. These counts move charge from anions to cations, so they compare only between sites with like neighbours, and to about 0.03 electron. A positive imbalance makes Vzz more positive, but uneven p orbitals, which aren't counted, often outweigh it.", "Where the asymmetry is near 1, Vzz's sign and axis say little.", "The remaining notes are on the crystal's structure and ground state.", "The magnetic order is undecided, since the lowest states are too close to rank with confidence."]}, "run_times": {"this_property": ["r²SCAN single point with electric field gradients (78 atoms, 64 k-points, spin-polarised): 11 min on 16 vCPUs (AMD EPYC).", "r²SCAN single point (78 atoms, 64 k-points, spin-polarised): 14 min on 16 vCPUs (AMD EPYC).", "Together these used 6.6 vCPU-hours."]}}